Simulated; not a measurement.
{"formula": "Ca2NiAtO6", "space_group": "P2_1/c", "property": "relaxed structure and formation energy", "method": {"name": "r²SCAN+U (U = 2.4 eV on Ni)", "program": "our DFT code", "known_error": "On oxides and halides with a U in our tests, it missed measured formation enthalpies by 0.03 eV per atom and volumes by 1% on average."}, "notes": ["DFT took every step of the relaxation. No distortion of lower symmetry was looked for, except any that an order of spins or orbitals brings, so the crystal may be unstable against one.", "The values with spin–orbit coupling rest on a further run, with no atom moved and the spins started along c. All the others leave it out. In our tests on six compounds, our DFT code and VASP differed by 0.01 eV per atom on average in the coupling's effect on the formation energy.", "The hull is built from a list of measured and predicted phases of these elements, in the same method. Most of those were relaxed by a learned potential and then loosely by DFT, which in a few left the potential's cell as it was.", "The energies of the metals with a U, and of O₂, F₂ and Cl₂, each have a shift that is fitted to measured formation enthalpies.", "A label such as O1 counts that element's sites, in the structure's order.", "Our list of phases has no other structure of this formula, so none was compared.", "Nearly all the compounds of At from which the hull is built are copies of like elements' compounds, so a missing competing phase is likelier than usual.", "Spin–orbit coupling, left out unless a result names it, is strong in At. In our r²SCAN tests it raised four astatides' formation energies by 0.2 eV per At atom, lowered KAtF₄'s by as much, and narrowed the astatides' gaps by up to 0.9 eV.", "Astatine has no stable isotope, so this crystal is radioactive.", "r²SCAN+U can choose the wrong magnetic order, or give one to a crystal that really has none."], "caution": "Some of these results are doubtful; see the notes after them.", "structure": {"cell": {"a": 5.527, "b": 5.727, "c": 9.573, "beta": 124.33}, "sites": [["Ca", "4e", 0.2297, 0.0584, 0.7471], ["Ni", "2a", 0, 0, 0], ["At", "2d", 0.5, 0, 0.5], ["O", "4e", 0.1426, 0.2016, 0.4472], ["O", "4e", 0.2441, 0.7015, 0.4427], ["O", "4e", 0.3546, 0.0411, 0.2474]], "relaxed_in": "r²SCAN+U (U = 2.4 eV on Ni)", "before_relaxation": {"source": "a guess, made by putting other elements into another crystal's structure, with its cell estimated from like compounds, by learned potentials and a fit to DFT's volumes", "space_group": "P2_1/c", "cell": {"a": 5.48, "b": 5.657, "c": 9.497, "beta": 124.71}, "sites": [["Ca", "4e", 0.2346, 0.0542, 0.7485], ["Ni", "2a", 0, 0, 0], ["At", "2d", 0.5, 0, 0.5], ["O", "4e", 0.163, 0.1989, 0.4549], ["O", "4e", 0.2559, 0.7117, 0.4512], ["O", "4e", 0.3459, 0.0303, 0.2545]]}}, "values": {"formation_energy_eV_per_atom": -1.815, "energy_above_hull_meV_per_atom": 18, "band_gap_eV": 0.0, "states_at_fermi_level_per_eV_per_atom": 0.05, "unenhanced_sommerfeld_coefficient_mJ_per_K2_per_mol_of_atoms": 0.12, "density_g_per_cm3": 5.9, "volume_Å3_per_atom": 12.51, "magnetic_order": "ferromagnetic", "kind_of_order_is_decided_in_this_method": true, "net_moment_μB_per_formula_unit": 1.01, "formation_energy_with_spin_orbit_eV_per_atom": -1.744, "band_gap_with_spin_orbit_eV": 0.0, "states_at_fermi_level_with_spin_orbit_per_eV_per_atom": 0.05, "dimensions_of_bonding": 3, "is_polar": false, "nearest_neighbours_Å": {"Ni–O": 2.06, "At–O": 2.09, "Ca–O": 2.34}, "neighbours": {"Ca": "8 O at 2.34 to 2.86 Å [1 more O at 3.31 Å]", "Ni": "6 O (2 at 2.06 and 4 at 2.07 Å) [NiO₆ octahedron, angles 87 to 93°]", "At": "6 O at 2.09 Å", "O1": "1 Ni at 2.06 Å, 1 At at 2.09 Å (Ni–O–At 147°) and 3 Ca (1 at 2.37, 1 at 2.61 and 1 at 2.76 Å)", "O2": "1 Ni at 2.07 Å, 1 At at 2.09 Å (Ni–O–At 147°) and 3 Ca (1 at 2.36, 1 at 2.59 and 1 at 2.86 Å)", "O3": "1 Ni at 2.07 Å, 1 At at 2.09 Å (Ni–O–At 144°) and 2 Ca at 2.34 and 2.40 Å"}, "shortest_distances_of_other_pairs_Å": {"Ca–Ni": 3.2, "Ca–Ca": 3.85}, "lowest_mixture_of_other_formulas": [{"formula": "Ca3AtO6", "space_group": "R-3", "share_of_atoms": 0.6, "formation_energy_eV_per_atom": -2.279, "structure_is_by_analogy": true}, {"formula": "Ni7O8", "space_group": "Fm-3m", "share_of_atoms": 0.214, "formation_energy_eV_per_atom": -1.166, "structure_is_from": "our own calculations"}, {"formula": "CaAt2O6", "space_group": "P2_1/c", "share_of_atoms": 0.18, "formation_energy_eV_per_atom": -1.201, "structure_is_by_analogy": true}, {"formula": "O2", "share_of_atoms": 0.006}], "energy_above_that_mixture_meV_per_atom": 18}, "notes_on_the_results": {"notes": ["The states at the Fermi level are averaged over about 0.1 eV. Its bands overlap so little that this average may be what gives it most of them, so they and the Sommerfeld coefficient are only rough.", "Through its 8 O, Ca shares faces with 1 Ni and 1 At, edges with 4 Ca, 2 Ni and 2 At, and corners with 6 Ca, 1 Ni and 1 At. Through its 6 O, Ni shares faces with 2 Ca, edges with 4 Ca, and corners with 2 Ca and 6 At. Through its 6 O, At shares faces with 2 Ca, edges with 4 Ca, and corners with 2 Ca and 6 Ni.", "The formation energy is relative to fcc Ca, Ni's fitted energy, solid At₂ (a calculated form, as the solid has never been made) and O₂'s fitted energy.", "The relaxed crystal is itself among the listed phases, one built by analogy with a form of Ca₂NiIO₆.", "Occupations of the d shells' natural orbitals, out of 1 for each spin, with U = 2.4 eV on Ni: Ni, majority 1.00 × 3, 0.96 × 2 and minority 1.00 × 3, 0.16 × 2.", "The electrons with a U may settle in several states, and this is the lowest that a search found in this cell.", "It has no gap, as the valence and conduction bands overlap, by at least 0.06 eV.", "With spin–orbit coupling it has no gap, as the valence and conduction bands, of both spins together, overlap by at least 0.07 eV. Without it there is none, as they overlap by at least 0.06 eV. The two overlaps come from different k-points, so a change in them needn't all be the coupling's.", "The crystal comes out as a metal with its U, which suits insulators: a U favours moments, and an order of charges or orbitals that would open a gap can be missed."]}, "run_times": {"relaxation_and_ground_state": ["Our DFT code, r²SCAN+U single point, 5 runs (20 atoms): from 13 s (24 k-points, spin-polarised, light settings) to 58 s (36 k-points, spin-polarised) on 4 vCPUs, summing to 2.7 min.", "Our DFT code, r²SCAN+U single point, 16 runs (spin-polarised): from 13 s (20 atoms, 72 k-points, light settings) to 2.5 min (40 atoms, 80 k-points) on 16 vCPUs, summing to 16 min.", "Our DFT code, r²SCAN+U search for the lowest filling of the orbitals, 2 runs (20 atoms, 12 k-points, spin-polarised, light settings): 9 to 22 s each on 4 vCPUs.", "Our DFT code, r²SCAN+U relaxation, 3 runs (spin-polarised): from 6.6 min (40 atoms, 36 k-points, 6 steps) to 10 min (20 atoms, 160 k-points, 9 steps) on 16 vCPUs (Intel Xeon), summing to 24 min.", "Our DFT code, r²SCAN+U single point with band energies, 4 runs (20 atoms, 350 k-points, spin-polarised): from 66 s (bands at 10 k-points) to 6.1 min (bands at 20 k-points) on 16 vCPUs, summing to 13 min.", "Our DFT code, r²SCAN+U single point with density of states (20 atoms, 72 k-points, 576-point k-mesh for the density of states, spin-polarised): 38 s on 16 vCPUs (AMD EPYC).", "Our DFT code, r²SCAN+U+SOC single point with density of states (20 atoms, 72 k-points, 576-point k-mesh for the density of states): 7.3 min on 16 vCPUs (AMD EPYC).", "Our DFT code, r²SCAN+U+SOC single point with band energies (20 atoms, 72 k-points, bands at 16 k-points): 2.1 min on 16 vCPUs (AMD EPYC).", "Together these used 17 vCPU-hours."]}}